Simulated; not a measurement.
{"formula": "Sn6SbAs2Te3", "space_group": "C2/m", "property": "relaxed structure and formation energy", "method": {"name": "r²SCAN+rVV10", "program": "dft"}, "notes": ["A learned potential took the relaxation's first steps, and DFT finished it. No distortion of lower symmetry was looked for, except any that an order of spins or orbitals brings, so the crystal may be unstable against one.", "The values with spin–orbit coupling rest on a further run, with no atom moved. All the others leave it out.", "The hull is built from a list of measured and predicted phases of these elements, in the same method. Most of those were relaxed by a learned potential and then loosely by DFT, which in a few left the potential's cell as it was.", "The states at the Fermi level are averaged over about 0.1 eV.", "A label such as Sn1 counts that element's sites, in the structure's order.", "Our list of phases has no other structure of this formula, so none was compared."], "values": {"formation_energy_eV_per_atom": -0.137, "energy_above_hull_meV_per_atom": 40, "cohesive_energy_eV_per_atom": 3.24, "band_gap_eV": 0.0, "states_at_fermi_level_per_eV_per_atom": 0.53, "unenhanced_sommerfeld_coefficient_mJ_per_K2_per_mol_of_atoms": 1.26, "density_g_per_cm3": 6.76, "volume_Å3_per_atom": 27.98, "magnetic_order": "none", "formation_energy_with_spin_orbit_eV_per_atom": -0.13, "band_gap_with_spin_orbit_eV": 0.0, "states_at_fermi_level_with_spin_orbit_per_eV_per_atom": 0.53, "dimensions_of_bonding": 3, "is_polar": false, "nearest_neighbours_Å": {"Sn–As": 2.89, "Sn–Sb": 3.02, "Sn–Te": 3.06}, "neighbours": {"Sn1": "2 As at 2.89 Å, 1 Sb at 3.02 Å and 3 Te (1 at 3.06 and 2 at 3.17 Å)", "Sn2": "2 As at 2.90 Å, 1 Sb at 3.04 Å and 3 Te (1 at 3.08, 1 at 3.17 and 1 at 3.18 Å)", "Sb": "6 Sn (2 at 3.02 and 4 at 3.04 Å) [octahedron, angles 85 to 95°]", "As": "6 Sn (2 at 2.89 and 4 at 2.90 Å)", "Te1": "6 Sn (2 at 3.06 and 4 at 3.18 Å)", "Te2": "6 Sn (2 at 3.08 and 4 at 3.17 Å)"}, "shortest_distances_of_other_pairs_Å": {"Sn–Sn": 3.9}, "lowest_mixture_of_other_formulas": [{"formula": "SnTe", "space_group": "Fm-3m", "share_of_atoms": 0.5, "formation_energy_eV_per_atom": -0.283, "structure_is_from": "the Materials Project"}, {"formula": "Sn4As3", "space_group": "R-3m", "share_of_atoms": 0.389, "formation_energy_eV_per_atom": -0.087, "structure_is_from": "the Materials Project"}, {"formula": "SnSb", "space_group": "C2/m", "share_of_atoms": 0.056, "formation_energy_eV_per_atom": -0.014, "structure_is_by_analogy": true}, {"formula": "Sb", "share_of_atoms": 0.056}], "energy_above_that_mixture_meV_per_atom": 40}, "structure": {"cell": {"a": 7.413, "b": 12.727, "c": 7.511, "beta": 108.65}, "sites": [["Sn", "4i", 0.2743, 0, 0.7772], ["Sn", "8j", 0.2505, 0.3261, 0.772], ["Sb", "2a", 0, 0, 0], ["As", "4g", 0, 0.3325, 0], ["Te", "2d", 0, 0.5, 0.5], ["Te", "4h", 0, 0.1629, 0.5]], "relaxed_in": "r²SCAN+rVV10", "before_relaxation": {"source": "a calculated one from the Alexandria database", "space_group": "C2/m", "cell": {"a": 7.496, "b": 12.849, "c": 7.64, "beta": 108.82}, "sites": [["Sn", "4i", 0.2747, 0, 0.7779], ["Sn", "8j", 0.2489, 0.326, 0.7712], ["Sb", "2a", 0, 0, 0], ["As", "4g", 0, 0.3324, 0], ["Te", "2d", 0, 0.5, 0.5], ["Te", "4h", 0, 0.1622, 0.5]]}}, "notes_on_the_results": {"notes": ["Through its 2 As and 3 Te, each Sn shares edges with 8 Sn, and corners with 9 Sn (Sn–As/Te–Sn 88 to 180°). That count leaves out Sb.", "The formation energy is relative to grey Sn, rhombohedral Sb, grey As and trigonal Te.", "No moments survive from a start with parallel spins."], "on_the_method": {"known_error": "On compounds with a large volume per atom in our tests, it missed measured formation enthalpies by 0.06 eV per atom and volumes by 1.7% on average. Its competing phases and elements may have used any of our builds. Put on one zero, their energies agreed within 0.13 meV per atom in nine of ten, but about one magnetic run in fifty ended in another state."}}, "run_times": {"relaxation_and_ground_state": ["The learned potential PET-MAD, first guess at the structure, which DFT may not use (12 atoms): 15 s on 4 vCPUs (Intel Xeon).", "r²SCAN+rVV10 single point (12 atoms, 3×3×3 k-mesh, spin-polarised): 17 s on 4 vCPUs (AMD EPYC).", "r²SCAN+rVV10 single point, 3 runs (12 atoms): from 6 s (96 k-points, light settings) to 11 s (96 k-points, spin-polarised, light settings) on 16 vCPUs (AMD EPYC), summing to 27 s.", "r²SCAN+rVV10 relaxation, 2 runs (12 atoms): 17 s (5×5×5 k-mesh, 5 steps) and 22 s (256 k-points, 4 steps) on 16 vCPUs (AMD EPYC).", "r²SCAN+rVV10 single point with band energies (12 atoms, 135 k-points, bands at 209 k-points): 27 s on 16 vCPUs (AMD EPYC).", "r²SCAN+rVV10 single point with density of states (12 atoms, 63 k-points, 504-point k-mesh for the density of states): 15 s on 16 vCPUs (AMD EPYC).", "r²SCAN+rVV10+SOC single point with density of states (12 atoms, 63 k-points, 504-point k-mesh for the density of states): 44 s on 16 vCPUs (AMD EPYC).", "Together these used 43 vCPU-minutes."]}}